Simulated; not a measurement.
{"formula": "BaSrGeS4", "space_group": "P2_1/m", "property": "relaxed structure and formation energy", "method": {"name": "r²SCAN+rVV10", "program": "dft", "known_error": "On compounds with a large volume per atom in our tests, it missed measured formation enthalpies by 0.06 eV per atom and volumes by 1.7% on average. Its competing phases and elements may have used any of our builds. Put on one zero, their energies agreed within 0.13 meV per atom in nine of ten, but about one magnetic run in fifty ended in another state."}, "notes": ["The hull is built from a list of measured and predicted phases of these elements, in the same method. Most of those were relaxed by a learned potential and then loosely by DFT, which in a few left the potential's cell as it was.", "A label such as S1 counts that element's sites, in the structure's order.", "Our list of phases has no other structure of this formula, so none was compared.", "The gap in r²SCAN+rVV10 is typically 20 to 30% too narrow, by our tests."], "caution": "Some of these results are doubtful; see the notes after them.", "structure": {"cell": {"a": 6.724, "b": 6.733, "c": 8.546, "beta": 108.42}, "sites": [["Ba", "2e", 0.2244, 0.25, 0.4287], ["Sr", "2e", 0.2756, 0.25, 0.9479], ["Ge", "2e", 0.7166, 0.25, 0.8045], ["S", "2e", 0.898, 0.25, 0.0686], ["S", "2e", 0.9101, 0.25, 0.6371], ["S", "4f", 0.4998, 0.0051, 0.2503]], "relaxed_in": "r²SCAN+rVV10", "before_relaxation": {"source": "a calculated one from the Alexandria database", "space_group": "P2_1/m", "cell": {"a": 6.862, "b": 6.837, "c": 8.619, "beta": 108.07}, "sites": [["Ba", "2e", 0.2289, 0.25, 0.4305], ["Sr", "2e", 0.2737, 0.25, 0.9472], ["Ge", "2e", 0.7219, 0.25, 0.8077], ["S", "2e", 0.9034, 0.25, 0.0699], ["S", "2e", 0.9132, 0.25, 0.639], ["S", "4f", 0.4936, 0.0029, 0.247]]}}, "values": {"formation_energy_eV_per_atom": -1.709, "energy_above_hull_meV_per_atom": 0, "cohesive_energy_eV_per_atom": 4.64, "band_gap_eV": 2.91, "gap_is_direct": false, "least_direct_gap_eV": 2.95, "density_g_per_cm3": 3.85, "volume_Å3_per_atom": 26.22, "magnetic_order": "none", "dimensions_of_bonding": 3, "is_polar": false, "nearest_neighbours_Å": {"Ge–S": 2.2, "Sr–S": 3.0, "Ba–S": 3.17}, "neighbours": {"Ba": "8 S at 3.17 to 3.49 Å", "Sr": "8 S (6 at 3.00 to 3.12 and 2 at 3.55 Å) and 2 Ge at 3.55 and 3.57 Å [1 more S at 3.98 Å]", "Ge": "4 S (3 at 2.20 and 1 at 2.22 Å) [GeS₄ tetrahedron, angles 102 to 114°]", "S1": "1 Ge at 2.20 Å, 3 Sr (1 at 3.03 and 2 at 3.55 Å) and 1 Ba at 3.17 Å", "S2": "1 Ge at 2.22 Å, 1 Sr at 3.00 Å and 3 Ba (1 at 3.17 and 2 at 3.49 Å)", "S3": "1 Ge at 2.20 Å, 2 Sr at 3.03 and 3.12 Å and 2 Ba at 3.20 and 3.27 Å"}, "shortest_distances_of_other_pairs_Å": {"Ba–Ge": 3.81}, "lowest_mixture_of_other_formulas": [{"formula": "Ba2GeS4", "space_group": "P2_1/m", "share_of_atoms": 0.5, "formation_energy_eV_per_atom": -1.738, "structure_is_by_analogy": true}, {"formula": "Sr2GeS4", "space_group": "P2_1/m", "share_of_atoms": 0.5, "formation_energy_eV_per_atom": -1.655, "structure_is_from": "the Materials Project"}], "energy_above_that_mixture_meV_per_atom": -12}, "notes_on_the_results": {"notes": ["A learned potential took the relaxation's first steps, and DFT finished it. Its relaxation looked for no distortion of lower symmetry, except any that an order of spins or orbitals brings. A separate calculation of its harmonic phonons, in the same method, gave an imaginary mode. That may mean that the crystal would distort at 0 K. These values are for the structure as given.", "Through its 8 S, Ba shares faces with 2 Sr, edges with 4 Ba, 2 Sr and 3 Ge, and corners with 2 Ba, 4 Sr and 2 Ge. Through its 8 S, Sr shares faces with 2 Ba, edges with 2 Ba, 4 Sr and 4 Ge, and corners with 4 Ba and 2 Sr. Through its 4 S, Ge shares edges with 3 Ba and 4 Sr, and corners with 2 Ba.", "The formation energy is relative to bcc Ba, fcc Sr (ferromagnetic in r²SCAN+rVV10, unlike the real metal; the moments lower that metal by about 8 meV per Sr atom), diamond Ge and orthorhombic S₈.", "The Ba₂GeS₄ in the mixture lies 16 meV per atom below a measured form, which is in space group Pnma (COD 1538526).", "The relaxed crystal is itself among the listed phases, one from Alexandria.", "No moments survive from a start with parallel spins.", "The band gap is indirect, from Γ to the zone-boundary point k = (0.5, 0, 0). The least direct gap lies at Γ. Here k is in the reciprocal axes of the conventional cell."]}, "run_times": {"relaxation_and_ground_state": ["The learned potential PET-MAD, first guess at the structure, which DFT may not use (14 atoms): 17 s on 4 vCPUs (AMD EPYC).", "r²SCAN+rVV10 single point (14 atoms, 24 k-points, spin-polarised): 17 s on 4 vCPUs (AMD EPYC).", "r²SCAN+rVV10 single point (14 atoms, 96 k-points): 8 s on 16 vCPUs (AMD EPYC).", "r²SCAN+rVV10 relaxation (14 atoms, 24 k-points, 6 steps): 13 s on 16 vCPUs (AMD EPYC).", "r²SCAN+rVV10 single point with band energies, 2 runs (14 atoms, 24 k-points): 8 s (bands at 27 k-points) and 15 s (bands at 84 k-points) on 16 vCPUs (AMD EPYC).", "Together these used 14 vCPU-minutes."]}}